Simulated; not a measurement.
{"film": "amorphous SiO₂ of low density", "gas": "NO", "method": "Plane-wave PAW DFT in VASP 6.6.1, at Γ, in fixed periodic cells with one neutral molecule or atom of the gas. The learned potential PET-MAD-S 1.6, with D3, proposed the sites and paths, and chose the optimiser's steps. It knows no spin, so it was shown N₂ in place of NO. The search can therefore miss places where NO takes an electron from the film or reacts with it. Any structure here was then relaxed on r²SCAN+rVV10's own forces, with a cutoff of 400 eV and VASP's standard PAW datasets for most non-metals. Those settings also gave the vibrations, and leave multiple bonds such as N₂'s about 1% too long. Energies are single points at those structures, with more accurate datasets and a cutoff of 600 eV, in r²SCAN+rVV10, rev-vdW-DF2, PBE0-D3(BJ) and r²SCAN. The last lacks long-range dispersion, and any of them may prefer another site or path than the first's. NO is held in its doublet, and DFT tried it both ways round at each proposed place. Energies have no zero-point or thermal term, unless they say so.", "cells": "The film is modelled by 5 periodic cells, with no surface, which were chosen from 12 for a low energy and a wide gap. Each was built from chosen groups, with no dangling bond, by Wooten, Winer and Weaire's bond switching on our own rough springs, at a chosen 1.8 g/cm³, so its chemistry is assumed, and a deposited film has more defects. The learned potential PET-MAD-S 1.6 then relaxed each, with or without a brief anneal, and kept whichever of 60 or more local disturbances lowered it, and r²SCAN+rVV10 relaxed it to zero stress. This case tried 5 of them, with their atoms relaxed again in VASP.", "check_against_measurements": "This case has no verdict of its own. r²SCAN+rVV10's medians, with zero-point energy, were compared with measurements by marks that were set beforehand. For He, Ne, H₂, O₂, Ar and N₂ in plain, melt-quenched amorphous SiO₂ they're 0.07 eV from silica glass's heats of solution on average, and five bind too strongly. That passes the mark of 0.1 eV, but is 64% of their mean size, so it shows little more than that they're small. SiO₂ of ordinary density that was built by bond switching does the same.", "known_errors": "These are in r²SCAN+rVV10, with percentages of the values' mean size. A case's cells scatter by 0.12 eV (33%) on average, as a standard deviation, so a median of five is itself rough. In cells of 22 films, nearly all of light elements, eight k-points, relaxing at the final settings, or single points in a second code (our DFT code) each moved the value by at most 0.006 eV (under 2%) on average, as did eight copies of the cell with one molecule, in the learned potential. A harder search from another seed found a site more than 0.05 eV lower in 1 of 30 cells, by 0.38 eV (57% of that one).", "film_alone": {"atoms_in_a_cell": {"Si": 36, "O": 72}, "density_g_per_cm3": 1.95, "median_gap_at_Γ_eV": {"r²SCAN+rVV10": 6.31, "rev-vdW-DF2": 5.48, "PBE0-D3(BJ)": 8.24, "r²SCAN": 6.42}}, "definitions": "A cell's energy of solution is that of moving one molecule or atom from the vacuum to the lowest site found in that cell, and is negative where it binds. The gas has to stay whole, with no new covalent bond, though it may bind to a metal's ion, and H₂O, NH₃, HF and H₂ to any cation. The potential relaxed it from dozens of starts in each cell, and r²SCAN+rVV10 from the lowest few of those. A real film also has rare sites that cells so small lack, which could hold the first of a gas more tightly. The gas's vibrations are harmonic, with the film held. One whose force constant is negative or under 0.05 eV/Å² is listed as soft, and is raised to that wherever it's used. The film's strain energy is that of its atoms as they stand, with the gas taken away, minus the relaxed film's. Two of the film's atoms count as bonded up to 0.33 Å beyond their covalent radii's sum, but not a metal to a metal, Si or Ge, nor two cations that only share an edge. A bond is listed as broken or made only if their distance also changes by more than 0.5 Å.", "cells_with_a_value": 5, "free_gas_in_r²SCAN+rVV10": {"bonds_Å": [1.165], "wavenumbers_per_cm": [1990]}, "median_energy_of_solution_eV": {"r²SCAN+rVV10": -0.31, "rev-vdW-DF2": -0.26, "PBE0-D3(BJ)": -0.26, "r²SCAN": -0.13}, "methods_with_dispersion_agree": {"on_the_sign": true, "spread_eV": 0.05, "as_a_percent_of_r²SCAN+rVV10's": 16}, "r²SCAN+rVV10's_median_with_the_gas's_zero-point_energy_eV": -0.29, "by_cell": {"cell 1": {"energy_above_the_free_gas_eV": {"r²SCAN+rVV10": -0.34, "rev-vdW-DF2": -0.31, "PBE0-D3(BJ)": -0.3, "r²SCAN": -0.15}, "r²SCAN+rVV10": {"zero-point_energy_above_the_free_gas's_eV": 0.02, "gas's_wavenumbers_per_cm": [40, 50, 60, 80, 130, 1990], "gas's_bonds_Å": [1.165], "nearest_contacts_Å": "N···O 3.06, N···O 3.16, N···O 3.24, N···O 3.30, O···O 3.31, N···O 3.36", "gas's_Bader_charge": -0.01, "gas's_share_of_its_free_spin": 0.99, "from_its_centre_to_the_untouched_film's_nearest_atom_Å": 3.27, "film's_largest_move_Å": "O 0.03", "film's_strain_energy_eV": 0.0, "film's_bonds_changed": "none", "gas's_atoms_from_its_centre_Å": "N 0.08 0.36 0.50; O -0.07 -0.31 -0.44", "film's_atoms_within_4_Å_of_that_centre": "O -2.67 1.87 0.18; O 3.23 -0.54 -0.34; O -1.86 -1.53 2.28; O -1.29 2.56 -1.77; O 2.83 1.35 1.41; O -2.48 0.21 -2.76; Si -1.91 3.17 -0.41; O -0.67 3.63 0.51; O -0.59 0.30 3.73; O 0.59 -1.88 3.26; Si -0.87 -1.26 3.53; O 1.75 -3.26 1.29; O 2.83 0.19 -2.81"}}, "cell 2": {"energy_above_the_free_gas_eV": {"r²SCAN+rVV10": -0.29, "rev-vdW-DF2": -0.26, "PBE0-D3(BJ)": -0.26, "r²SCAN": -0.13}, "r²SCAN+rVV10": {"zero-point_energy_above_the_free_gas's_eV": 0.02, "gas's_wavenumbers_per_cm": ["soft", 40, 60, 70, 110, 2000], "gas's_bonds_Å": [1.164], "nearest_contacts_Å": "N···O 2.97, N···O 3.19, N···O 3.21, O···O 3.34, N···O 3.36, N···Si 3.43", "gas's_Bader_charge": 0.0, "gas's_share_of_its_free_spin": 0.99, "from_its_centre_to_the_untouched_film's_nearest_atom_Å": 3.17, "film's_largest_move_Å": "O 0.03", "film's_strain_energy_eV": 0.0, "film's_bonds_changed": "none", "gas's_atoms_from_its_centre_Å": "N 0.25 -0.49 0.28; O -0.22 0.43 -0.25", "film's_atoms_within_4_Å_of_that_centre": "O 1.96 -1.69 -1.83; O -3.14 -1.01 0.50; O -1.60 -2.33 2.15; O -1.85 -3.24 -0.29; Si -2.65 -2.49 0.91; O 2.44 -2.81 0.49; Si 2.01 -3.12 -1.06; O 1.03 -2.53 2.83"}}, "cell 3": {"energy_above_the_free_gas_eV": {"r²SCAN+rVV10": -0.28, "rev-vdW-DF2": -0.25, "PBE0-D3(BJ)": -0.25, "r²SCAN": -0.12}, "r²SCAN+rVV10": {"zero-point_energy_above_the_free_gas's_eV": 0.02, "gas's_wavenumbers_per_cm": ["soft", "soft", 50, 80, 90, 1990], "gas's_bonds_Å": [1.164], "nearest_contacts_Å": "N···O 3.12, N···O 3.26, N···O 3.33, N···O 3.33, N···O 3.35, N···O 3.35", "gas's_Bader_charge": -0.01, "gas's_share_of_its_free_spin": 0.99, "from_its_centre_to_the_untouched_film's_nearest_atom_Å": 3.28, "film's_largest_move_Å": "O 0.03", "film's_strain_energy_eV": 0.0, "film's_bonds_changed": "none", "gas's_atoms_from_its_centre_Å": "N -0.30 0.03 0.54; O 0.26 -0.03 -0.48", "film's_atoms_within_4_Å_of_that_centre": "O -2.05 2.56 0.03; O 0.70 -3.15 0.75; O -3.14 0.45 -1.13; O 1.18 2.94 1.53; Si -3.29 1.53 0.07; O 0.17 -1.93 3.11; O 3.21 1.69 0.51; O -3.25 -1.66 0.47; O -3.41 0.73 1.48; Si -3.55 -1.11 -1.04; O -2.63 -1.94 -2.07; O -2.35 -1.14 2.93; Si 1.13 -2.98 2.33"}}, "cell 4": {"energy_above_the_free_gas_eV": {"r²SCAN+rVV10": -0.32, "rev-vdW-DF2": -0.24, "PBE0-D3(BJ)": -0.25, "r²SCAN": -0.12}, "r²SCAN+rVV10": {"zero-point_energy_above_the_free_gas's_eV": 0.03, "gas's_wavenumbers_per_cm": [40, 70, 80, 100, 130, 1990], "gas's_bonds_Å": [1.165], "nearest_contacts_Å": "N···O 2.90, N···O 3.18, O···O 3.19, N···O 3.23, O···O 3.23, N···O 3.25", "gas's_Bader_charge": -0.01, "gas's_share_of_its_free_spin": 0.99, "from_its_centre_to_the_untouched_film's_nearest_atom_Å": 3.03, "film's_largest_move_Å": "O 0.06", "film's_strain_energy_eV": 0.0, "film's_bonds_changed": "none", "gas's_atoms_from_its_centre_Å": "N 0.16 0.42 0.43; O -0.14 -0.37 -0.38", "film's_atoms_within_4_Å_of_that_centre": "O -0.96 2.85 -0.69; O -0.06 -1.78 2.71; O 1.05 2.20 -2.16; O -2.14 -0.08 2.64; O -2.72 1.97 0.97; O -1.02 0.90 -3.29; O -2.24 -2.76 -0.39; Si 0.50 3.35 -1.17; O 1.35 -0.15 -3.37; Si 0.57 1.27 -3.37; Si -0.88 -0.64 3.51; O -2.17 -1.47 -2.64; O 0.18 0.57 3.73; O 1.47 3.57 0.08; O 0.82 2.80 2.54; O -0.32 -3.79 0.98; Si -2.70 1.45 2.51; Si -2.27 3.27 0.12"}}, "cell 5": {"energy_above_the_free_gas_eV": {"r²SCAN+rVV10": -0.31, "rev-vdW-DF2": -0.27, "PBE0-D3(BJ)": -0.27, "r²SCAN": -0.13}, "r²SCAN+rVV10": {"zero-point_energy_above_the_free_gas's_eV": 0.02, "gas's_wavenumbers_per_cm": ["soft", 50, 70, 100, 110, 1990], "gas's_bonds_Å": [1.164], "nearest_contacts_Å": "N···O 2.94, N···O 3.16, N···O 3.20, N···O 3.27, N···O 3.40, O···O 3.42", "gas's_Bader_charge": 0.0, "gas's_share_of_its_free_spin": 0.99, "from_its_centre_to_the_untouched_film's_nearest_atom_Å": 3.11, "film's_largest_move_Å": "O 0.06", "film's_strain_energy_eV": 0.0, "film's_bonds_changed": "none", "gas's_atoms_from_its_centre_Å": "N 0.06 0.17 -0.59; O -0.05 -0.15 0.52", "film's_atoms_within_4_Å_of_that_centre": "O 2.72 -1.50 -0.28; O -2.73 0.55 -1.44; O 2.91 1.75 -0.80; O 3.19 0.42 1.44; O -1.15 -2.83 -1.94; O 1.41 -2.45 -2.38; O -2.23 2.92 -0.55; O 0.99 3.54 -0.63; Si -2.48 2.09 -1.88; O 1.31 2.05 -2.87; Si 2.04 2.80 -1.63; Si 3.53 -1.13 1.06; O -1.28 2.27 -2.91; Si 2.85 -1.96 -1.81"}}}, "run_times": ["r²SCAN+rVV10 relaxation and vibrations of the free gas, in VASP (2 atoms): 623 s on 16 vCPUs (Intel Xeon).", "single points in r²SCAN+rVV10, then rev-vdW-DF2, then r²SCAN, then PBE0-D3(BJ), in VASP, 16 runs (2 to 110 atoms): 379 to 5,207 s each on 16 vCPUs (AMD EPYC, Intel Xeon).", "r²SCAN+rVV10 relaxation of the film alone, in VASP, 5 runs (108 atoms): 182 to 556 s each on 16 vCPUs (AMD EPYC, Intel Xeon).", "the search for sites and paths with the learned potential PET-MAD-S 1.6, 5 runs (110 atoms): 1,625 to 6,025 s each on 16 vCPUs (AMD EPYC).", "r²SCAN+rVV10 relaxation of the gas at a site, in VASP, 40 runs (110 atoms): 383 to 3,748 s each on 16 vCPUs (AMD EPYC, Intel Xeon).", "r²SCAN+rVV10 search for the saddle at a top, in VASP, 89 runs (110 atoms): 905 to 19,427 s each on 16 vCPUs (AMD EPYC, Intel Xeon).", "r²SCAN+rVV10 relaxations from both sides of the highest top, in VASP, 6 runs (110 atoms): 1,981 to 7,551 s each on 16 vCPUs (AMD EPYC).", "single points in r²SCAN+rVV10, in VASP, 10 runs (108 atoms): 245 to 505 s each on 16 vCPUs (AMD EPYC).", "r²SCAN+rVV10 vibrations of the gas in the held film, in VASP, 10 runs (110 atoms): 1,764 to 7,722 s each on 16 vCPUs (AMD EPYC, Intel Xeon)."]}